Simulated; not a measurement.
{"formula": "Ti2Au2In", "space_group": "P4/mbm", "property": "relaxed structure and formation energy", "method": {"name": "r²SCAN", "program": "our DFT code", "known_error": "On alloys and other crystals with few anions or none in our tests, it missed measured formation enthalpies by 0.05 eV per atom and volumes by 1.5% on average. Its competing phases and elements may have used any of our builds. Put on one zero, their energies agreed within 0.13 meV per atom in nine of ten, but about one magnetic run in fifty ended in another state."}, "notes": ["A learned potential took the relaxation's first steps, and DFT finished it. No distortion of lower symmetry was looked for, except any that an order of spins or orbitals brings, so the crystal may be unstable against one.", "The values with spin–orbit coupling rest on a further run, with no atom moved and the spins started along c. All the others leave it out. In our tests on six compounds, our DFT code and VASP differed by 0.01 eV per atom on average in the coupling's effect on the formation energy.", "The hull is built from a list of measured and predicted phases of these elements, in the same method. Most of those were relaxed by a learned potential and then loosely by DFT, which in a few left the potential's cell as it was.", "In our tests the cohesive energies of 22 transition metals missed by 0.4 eV per atom on average, and a compound carries its elements' errors in proportion.", "The states at the Fermi level are averaged over about 0.1 eV.", "The formation energy is relative to ω-Ti (lower in r²SCAN than its usual form), fcc Au and tetragonal In.", "Our list of phases has no other structure of this formula, so none was compared.", "r²SCAN can give a metal moments that are too large, or that the real one lacks, and can choose the wrong order."], "values": {"formation_energy_eV_per_atom": -0.382, "energy_above_hull_meV_per_atom": 41, "cohesive_energy_eV_per_atom": 4.1, "band_gap_eV": 0.0, "states_at_fermi_level_per_eV_per_atom": 0.38, "unenhanced_sommerfeld_coefficient_mJ_per_K2_per_mol_of_atoms": 0.89, "density_g_per_cm3": 10.94, "volume_Å3_per_atom": 18.35, "magnetic_order": "antiferromagnetic", "kind_of_order_is_decided_in_this_method": true, "net_moment_μB_per_formula_unit": 0.0, "formation_energy_with_spin_orbit_eV_per_atom": -0.416, "band_gap_with_spin_orbit_eV": 0.0, "states_at_fermi_level_with_spin_orbit_per_eV_per_atom": 0.39, "dimensions_of_bonding": 3, "is_polar": false, "nearest_neighbours_Å": {"Ti–Au": 2.7, "Au–In": 2.96}, "neighbours": {"Ti": "6 Au (2 at 2.70 and 4 at 2.77 Å), 2 Ti at 3.22 Å and 4 In at 3.24 Å", "Au": "6 Ti (2 at 2.70 and 4 at 2.77 Å), 3 Au (1 at 2.78 and 2 at 3.22 Å) and 2 In at 2.96 Å", "In": "4 Au at 2.96 Å, 2 In at 3.22 Å and 8 Ti at 3.24 Å"}, "lowest_mixture_of_other_formulas": [{"formula": "TiAu", "space_group": "Pmma", "share_of_atoms": 0.533, "formation_energy_eV_per_atom": -0.478, "structure_is_from": "the Materials Project"}, {"formula": "Ti2AuIn", "space_group": "I4/mmm", "share_of_atoms": 0.267, "formation_energy_eV_per_atom": -0.399, "structure_is_from": "our own calculations"}, {"formula": "AuIn2", "space_group": "Fm-3m", "share_of_atoms": 0.2, "formation_energy_eV_per_atom": -0.312, "structure_is_from": "the Materials Project"}], "energy_above_that_mixture_meV_per_atom": 41}, "structure": {"cell": {"a": 7.55, "c": 3.22}, "sites": [["Ti", "4g", 0.1664, 0.6664, 0], ["Au", "4h", 0.3697, 0.8697, 0.5], ["In", "2b", 0, 0, 0.5]], "relaxed_in": "r²SCAN", "before_relaxation": {"source": "a calculated one from the Alexandria database", "space_group": "P4/mbm", "cell": {"a": 7.588, "c": 3.239}, "sites": [["Ti", "4g", 0.1675, 0.6675, 0], ["Au", "4h", 0.3701, 0.8701, 0.5], ["In", "2b", 0, 0, 0.5]]}}, "run_times": {"relaxation_and_ground_state": ["The learned potential PET-MAD, first guess at the structure, which DFT may not use (10 atoms): 16 s on 4 vCPUs (AMD EPYC).", "Our DFT code, r²SCAN single point, 6 runs (10 atoms): from 12 s (63 k-points, spin-polarised) to 35 s (192 k-points, spin-polarised, light settings) on 4 vCPUs (AMD EPYC), summing to 2.1 min.", "Our DFT code, r²SCAN single point, 9 runs (spin-polarised): from 11 s (20 atoms, 96 k-points, light settings) to 28 s (10 atoms, 500 k-points) on 16 vCPUs (AMD EPYC), summing to 2.7 min.", "Our DFT code, r²SCAN relaxation, 4 runs (10 atoms, spin-polarised): from 17 s (275 k-points, 5 steps) to 45 s (500 k-points, 4 steps) on 16 vCPUs (AMD EPYC), summing to 1.8 min.", "Our DFT code, r²SCAN single point (20 atoms, 96 k-points, spin-polarised, light settings): 1.7 min on 16 vCPUs (AMD EPYC).", "Our DFT code, r²SCAN single point with band energies (10 atoms, 500 k-points, bands at 203 k-points, spin-polarised): 43 s on 16 vCPUs (AMD EPYC).", "Our DFT code, r²SCAN single point with density of states (10 atoms, 108 k-points, 864-point k-mesh for the density of states, spin-polarised): 18 s on 16 vCPUs (AMD EPYC).", "Our DFT code, r²SCAN+SOC single point with density of states (10 atoms, 108 k-points, 864-point k-mesh for the density of states): 28 s on 16 vCPUs (AMD EPYC).", "Together these used 2.2 vCPU-hours."]}}